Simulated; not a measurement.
{"formula": "Ca0.5La0.5Ni2Ge2", "space_group": "I4/mmm", "property": "random alloy", "of": {"alloy": "Ca1-xLaxNi2Ge2", "x": 0.5}, "method": {"name": "r²SCAN on a special quasirandom cell of 80 atoms, at 0 K and without the entropy of mixing", "program": "The DFT code, and icet 4.0 for the arrangement", "known_error": "We have no test on such alloys, and in our tests on eight alloys of two metals, the mixing energy missed the measured or fitted one by 17 meV per atom on average, and by 48 in Cu–Au."}, "notes": ["Neither end member was found to have moments, and the cell was calculated without spin."], "structure": {"cell": {"a": 4.118, "c": 9.976}, "sites": [[{"Ca": 0.5, "La": 0.5}, "2a", 0, 0, 0], ["Ni", "4d", 0, 0.5, 0.25], ["Ge", "4e", 0, 0, 0.3649]], "relaxed_in": "r²SCAN", "starting_structure": "one between the relaxed CaNi2Ge2 and LaNi2Ge2, both begun in the structure of CaNi2Ge2, which is a calculated one from the Materials Project"}, "values": {"mixing_energy_meV_per_atom": 2.6, "interaction_parameter_eV_per_shared_site": 0.052, "formation_energy_eV_per_atom": -0.627, "density_g_per_cm3": 6.91, "volume_Å3_per_atom": 16.91, "volume_above_vegards_law_percent": 0.4}, "ground_state": {"method": "r²SCAN", "program": "dft", "energy_above_hull_meV_per_atom": 3}, "notes_on_the_results": {"notes": ["The mixing energy takes the end members on the cell's own k-points, and would be 3.2 meV per atom with them on their usual meshes. In our tests on small cells of metals, the k-points left errors of up to 4 meV per atom in the mixing energy.", "The structure is the supercell's average, in CaNi2Ge2's symmetry, and the atoms lie up to 0.05 Å from its sites. A learned potential took the relaxation's first steps, and DFT finished it.", "The formation energy is relative to fcc Ca, double hcp La, ferromagnetic fcc Ni and diamond Ge."]}, "run_times": {"this_property": ["r²SCAN single point, 12 runs: from 5 s (5 atoms, 400 k-points, light settings) to 21 s (5 atoms, 400 k-points, spin-polarised, light settings) on 4 vCPUs, summing to 1.9 min.", "r²SCAN relaxation, 3 runs (5 atoms, 5 steps): from 11 s to 47 s (both of those: 512 k-points, spin-polarised) on 4 vCPUs, summing to 70 s.", "r²SCAN single point with band energies (5 atoms, 512 k-points, bands at 284 k-points): 12 s on 4 vCPUs (AMD EPYC 9R45).", "The learned potential PET-OMat, first guess at the structure, which DFT may not use (5 atoms): 8 s on 4 vCPUs (AMD EPYC).", "r²SCAN single point, 15 runs: from 7 s (5 atoms, 392 k-points, light settings) to 60 s (5 atoms, 1,440 k-points) on 4 vCPUs (Intel Xeon), summing to 5.3 min.", "r²SCAN single point (80 atoms, 90 k-points): 9.6 min on 16 vCPUs (Intel Xeon).", "r²SCAN relaxation, 4 runs: from 9 s (5 atoms, 1,125 k-points, 4 steps) to 9.2 min (80 atoms, 36 k-points, 4 steps) on 16 vCPUs (Intel Xeon), summing to 9.9 min.", "r²SCAN single point with band energies (5 atoms, 512 k-points, bands at 284 k-points): 21 s on 4 vCPUs (Intel Xeon).", "The learned potential PET-MAD, relaxations of the shaken end members, with the choice of their supercell (80 atoms): 30 s on 4 vCPUs (Intel Xeon).", "icet and the learned potential PET-MAD, search for a special quasirandom structure, and its relaxation to start DFT from (80 atoms): 65 s on 4 vCPUs (AMD EPYC).", "Together these used 5.9 vCPU-hours.", "Its runs, timed or not, include those on its pure end members."]}}